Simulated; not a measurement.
{"formula": "HgPuO4", "space_group": "P2_1/c", "property": "electric field gradients and quadrupole couplings", "method": {"name": "r²SCAN+U (U = 1 eV on Pu)", "program": "dft", "known_error": "These runs use the DFT code's usual PAW data, as the ground state did."}, "notes": ["The gradients are for atoms at rest. Vzz is the tensor's principal value of largest size. A coupling is the size of eQVzz/h, for the isotope's tabulated quadrupole moment Q (Stone, IAEA, INDC(NDS)-0833, 2021). A site's number counts its element's sites in the structure's order.", "Spin–orbit coupling is left out, which can move the gradients at and beside Hg and Pu. In our tests it moved some heavy elements' by next to nothing, and Bi's in Bi₂Se₃ by over half.", "We haven't compared a gradient at Hg with measurement, so the known error doesn't cover it.", "The gradients are those of the magnetic state, whose order, uneven filling of the orbitals or slight distortion can give a site a gradient or an asymmetry that the structure's symmetry forbids. Where it makes a site's atoms differ, the largest is given. An NQR line leaves out the hyperfine field of that order, which would split it.", "The remaining notes are on the crystal's structure and ground state.", "r²SCAN+U can choose the wrong magnetic order, or give one to a crystal that really has none."], "caution": "Some of these results are doubtful; see the notes after them.", "structure": {"cell": {"a": 6.643, "b": 5.433, "c": 5.935, "beta": 111.84}, "sites": [["Hg", "2a", 0, 0, 0], ["Pu", "2d", 0.5, 0, 0.5], ["O", "4e", 0.1812, 0.1089, 0.3374], ["O", "4e", 0.4331, 0.7806, 0.8076]], "relaxed_in": "r²SCAN+U (U = 1 eV on Pu)", "starting_structure": "a calculated one from the Alexandria database"}, "values": {"sites": {"Hg": {"Vzz_1e21_V_per_m2": -61.5, "asymmetry": 0.44, "Vzz_axis": "towards a neighbouring O", "isotope": "201Hg", "quadrupole_coupling_size_MHz": 575, "highest_NQR_line_MHz": 297}, "Pu": {"Vzz_1e21_V_per_m2": null}, "O1": {"Vzz_1e21_V_per_m2": 8.01, "asymmetry": 0.46, "isotope": "17O", "quadrupole_coupling_size_MHz": 4.96, "highest_NQR_line_MHz": 1.43}, "O2": {"Vzz_1e21_V_per_m2": 5.55, "asymmetry": 0.52, "isotope": "17O", "quadrupole_coupling_size_MHz": 3.44, "highest_NQR_line_MHz": 0.984}}}, "ground_state": {"method": "r²SCAN+U", "program": "dft", "energy_above_hull_meV_per_atom": 127, "magnetic_order": "ferromagnetic", "kind_of_order_is_decided_in_this_method": false}, "notes_on_the_results": {"notes": ["In 10²¹ V/m², Vzz comes out as +66.5 (asymmetry 0.92) at Pu. That isn't given as a value, since the f shell may be partly filled, and this calculation can't be relied on for which of its orbitals are filled.", "Where the asymmetry is near 1, Vzz's sign and axis say little.", "The remaining notes are on the crystal's structure and ground state.", "The crystal's relaxation moved far from the starting structure.", "The ground state's moments on plutonium are the spins alone, without the orbital moments that spin–orbit coupling brings. The real moments on plutonium, and their order, may be quite different, or they may vanish.", "The magnetic order is undecided, since the lowest states are too close to rank with confidence.", "The gap depends on the order: in r²SCAN+U and on the same k-points, another state, with opposed spins and no net moment, has a gap that is 0.18 eV wider.", "The electrons with a U may settle in several states, and this is the lowest that a search found in this cell."]}, "run_times": {"this_property": ["r²SCAN+U single point with electric field gradients (12 atoms, 240 k-points, spin-polarised): 3.8 min on 4 vCPUs (Intel Xeon)."]}}